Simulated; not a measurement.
{"formula": "CaCoF5", "space_group": "C2/c", "property": "magnetic ground state among collinear orders", "method": {"name": "r²SCAN+U (U = 2.3 eV on Co)", "program": "dft", "known_error": "On oxides and halides with a U in our tests, it told rightly whether a magnet has a net moment or is an antiferromagnet in 158 of 184, missed measured ordered moments by 0.3 μB on average, and gave an order to 10 of 11 that really have none. Its competing phases and elements may have used one too. Put on one zero, their energies agreed within 0.13 meV per atom in nine of ten, but about one magnetic run in fifty ended in another state."}, "notes": ["The moments are spins alone, and a site's is that within a sphere whose radius is about 0.4 of its atom's shortest bond.", "A label such as F2 counts that element's sites, in the structure's order.", "In our tests on five chlorides and bromides, the gap in r²SCAN with a U was up to 1.5 eV too narrow. We have tested no fluoride, whose gap may be several eV too narrow."], "caution": "Some of these results are doubtful; see the notes after them.", "values": {"magnetic_order": "antiferromagnetic", "kind_of_order_is_decided_in_this_method": true, "net_moment_μB_per_formula_unit": 0.0, "site_moments_μB": {"Co": [3.11, -3.11], "F2": [0.08, -0.08], "F3": [0.16, -0.16]}, "list_of_orders": [{"order": "the ground state's order (spins opposed in all of the Co–Co pairs at 3.79 Å, half at 5.53 Å and all at 6.48 Å)", "energy_meV_per_magnetic_atom": -29}, {"order": "spins opposed in all of the Co–Co pairs at 3.79 Å, half at 5.53 Å and none at 6.48 Å", "energy_meV_per_magnetic_atom": -29}, {"order": "spins opposed in half of the Co–Co pairs at 3.79 Å, half at 5.53 Å and all at 6.48 Å", "energy_meV_per_magnetic_atom": -15.2}, {"order": "spins opposed in half of the Co–Co pairs at 3.79 Å, 3/4 at 5.53 Å and none at 6.48 Å", "energy_meV_per_magnetic_atom": -14.4}, {"order": "parallel spins", "energy_meV_per_magnetic_atom": 0}]}, "structure": {"cell": {"a": 8.965, "b": 6.466, "c": 7.583, "beta": 115.08}, "sites": [["Ca", "4e", 0, 0.4538, 0.25], ["Co", "4a", 0, 0, 0], ["F", "4e", 0, 0.0823, 0.25], ["F", "8f", 0.0125, 0.2984, 0.9704], ["F", "8f", 0.2244, 0.0206, 0.6161]], "relaxed_in": "r²SCAN+U (U = 2.3 eV on Co)", "starting_structure": "a calculated one from the Materials Project"}, "ground_state": {"method": "r²SCAN+U", "program": "dft", "energy_above_hull_meV_per_atom": 0}, "notes_on_the_results": {"notes": ["By their coarse meshes of k-points, the list's energies can be several meV off.", "Spins are opposed in all of the Co–Co pairs at 3.79 Å. The spins form alternating (1 1 −2) layers, 3.3 Å apart. The pairs that F bridges at over 140° are Co–F–Co at 3.79 Å (149°), all opposed.", "This is the lowest state found from ten collinear starts. The list's distances and energies, per Co, are from rougher runs with fewer k-points, on the structure relaxed from parallel spins. With the two compared states relaxed and with the full k-points, this state lies 30 meV per Co below parallel spins. The list leaves out further states, from −14.3 up.", "The electrons with a U may settle in several states, and this is the lowest that a search found in this cell."]}}